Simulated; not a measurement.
{"formula": "Na2HgCdBr6", "space_group": "R3", "property": "band gap", "method": {"name": "HSE06, without phonons or spin–orbit coupling, but for the values that name the coupling", "program": "dft", "known_error": "In our tests on 31 oxides and halides of Zn, Cd, Ga, In, Ge, Sn or Sb, HSE06's gap was nearly always narrower than the measured one, by 0.55 eV on average."}, "notes": ["The change that spin–orbit coupling makes to the gap is from HSE06 made self-consistent with it.", "Coordinates of k are in the reciprocal axes of the conventional cell."], "values": {"band_gap_eV": 2.43, "gap_type": "indirect, but nearly direct", "valence_top_at": "zone-boundary point k = (0, 0.5, 1)", "conduction_bottom_at": "Γ", "least_direct_gap_eV": 2.44, "least_direct_gap_at": "Γ", "band_gap_with_spin_orbit_eV": 2.38, "least_direct_gap_with_spin_orbit_eV": 2.39}, "structure": {"cell": {"a": 7.192, "c": 19.102}, "sites": [["Na", "3a", 0, 0, 0], ["Na", "3a", 0, 0, 0.4966], ["Hg", "3a", 0, 0, 0.1996], ["Cd", "3a", 0, 0, 0.6968], ["Br", "9b", 0.0356, 0.6907, 0.7675], ["Br", "9b", 0.0369, 0.353, 0.268]], "relaxed_in": "r²SCAN+rVV10", "starting_structure": "a calculated one from the Alexandria database"}, "ground_state": {"method": "r²SCAN+rVV10", "program": "dft", "energy_above_hull_meV_per_atom": 45, "band_gap_eV": 1.87, "band_gap_with_spin_orbit_eV": 1.82, "magnetic_order": "none"}, "run_times": {"this_property": ["HSE06 single point with band energies, 2 runs (10 atoms): 15 s (16 k-points, bands at 1 k-point) and 47 s (50 k-points, bands at 2 k-points) on 16 vCPUs (Intel Xeon).", "HSE06+SOC single point with band energies (10 atoms, 16 k-points, bands at 1 k-point): 2.0 min on 16 vCPUs (Intel Xeon).", "Together these used 49 vCPU-minutes."]}}